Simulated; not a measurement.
{"formula": "Mg2Ti4O9", "space_group": "P-3c1", "property": "magnetic ground state among collinear orders", "method": {"name": "r²SCAN+U (U = 1.4 eV on Ti)", "program": "dft", "known_error": "On oxides and halides with a U in our tests, it told rightly whether a magnet has a net moment or is an antiferromagnet in 158 of 184, missed measured ordered moments by 0.3 μB on average, and gave an order to 10 of 11 that really have none. Its competing phases and elements may have used any of our builds. Put on one zero, their energies agreed within 0.13 meV per atom in nine of ten, but about one magnetic run in fifty ended in another state."}, "notes": ["The moments are spins alone, and a site's is that within a sphere whose radius is about 0.4 of its atom's shortest bond.", "A label such as Ti1 counts that element's sites, in the structure's order.", "A U can give moments to a compound with one d electron that really has none, as it does the metal SrVO₃, and VO₂, whose ions really pair."], "caution": "Some of these results are doubtful; see the notes after them.", "structure": {"cell": {"a": 5.116, "c": 13.633}, "sites": [["Mg", "4c", 0, 0, 0.1476], ["Ti", "4d", "1/3", "2/3", 0.016], ["Ti", "4d", "1/3", "2/3", 0.3143], ["O", "6f", 0.3173, 0, 0.25], ["O", "12g", 0.0198, 0.3667, 0.9184]], "relaxed_in": "r²SCAN+U (U = 1.4 eV on Ti)", "starting_structure": "a calculated one from the Alexandria database"}, "values": {"magnetic_order": "ferromagnetic", "kind_of_order_is_decided_in_this_method": true, "net_moment_μB_per_formula_unit": 2.0, "magnetisation_T": 0.15, "site_moments_μB": {"Ti1": 0.28, "Ti2": 0.41}, "list_of_orders": [{"order": "parallel spins", "energy_meV_per_magnetic_atom": 0}, {"order": "spins opposed in 1/3 of the Ti1–Ti1 pairs at 2.99 Å, 1/3 of the Ti2–Ti2 pairs at 3.44 Å, 1/3 of the Ti1–Ti2 pairs at 3.75 Å and all of the Ti1–Ti1 pairs at 5.92 Å", "energy_meV_per_magnetic_atom": 3.6}, {"order": "spins opposed in 1/3 of the Ti1–Ti1 pairs at 2.99 Å, 1/3 of the Ti2–Ti2 pairs at 3.44 Å, 1/3 of the Ti1–Ti2 pairs at 3.75 Å and 2/3 of the Ti1–Ti1 pairs at 5.92 Å", "energy_meV_per_magnetic_atom": 3.6}]}, "ground_state": {"method": "r²SCAN+U", "program": "dft", "energy_above_hull_meV_per_atom": 25}, "notes_on_the_results": {"notes": ["By their coarse meshes of k-points, the list's energies can be several meV off.", "This is the lowest state found from 54 collinear starts. The list's distances and energies, per Ti, are from rougher runs with fewer k-points, on the structure relaxed from parallel spins. With the full k-points, and relaxed only where that promised a gain, the best other state lies 3.6 meV per Ti higher. The list leaves out further states, from +4.4 up.", "The electrons with a U may settle in several states, and this is the lowest that a search found in this cell."]}}